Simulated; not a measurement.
{"formula": "LiTl2CuS2", "space_group": "Ibam", "property": "band gap", "method": {"name": "HSE06, without phonons or spin–orbit coupling, but for the values that name the coupling", "program": "dft", "known_error": "In our tests on 80 compounds of Cu or Ag, HSE06 missed the measured gap by 0.35 eV on average, and was usually too narrow."}, "notes": ["HSE06's band edges were sought on its k-mesh, at points where the ground state's bands lie at or near their edges, and where its own levels pointed to a narrower gap. So a place that symmetry doesn't fix is usually taken from those bands, and is only rough.", "The change that spin–orbit coupling makes to the gap is from HSE06 made self-consistent with it.", "Coordinates of k are in the reciprocal axes of the conventional cell."], "values": {"band_gap_eV": 0.97, "gap_type": "indirect", "valence_top_at": "near k = (0, 1, 0.28)", "conduction_bottom_at": "near k = (0.25, 0, 0)", "least_direct_gap_eV": 1.39, "least_direct_gap_at": "zone-boundary point k = (0, 1, 0)", "band_gap_with_spin_orbit_eV": 0.85, "least_direct_gap_with_spin_orbit_eV": 1.3}, "structure": {"cell": {"a": 5.528, "b": 16.52, "c": 5.466}, "sites": [["Li", "4a", 0, 0, 0.25], ["Tl", "8j", 0.2461, 0.3291, 0], ["Cu", "4b", 0.5, 0, 0.25], ["S", "8j", 0.2474, 0.5849, 0]], "relaxed_in": "r²SCAN+rVV10", "starting_structure": "a calculated one from the Alexandria database"}, "ground_state": {"method": "r²SCAN+rVV10", "program": "dft", "energy_above_hull_meV_per_atom": 21, "band_gap_eV": 0.56, "band_gap_with_spin_orbit_eV": 0.45, "magnetic_order": "none"}, "run_times": {"this_property": ["HSE06 single point with band energies, 2 runs (12 atoms): 11 s (15 k-points, bands at 3 k-points) and 34 s (64 k-points, bands at 6 k-points) on 16 vCPUs (Intel Xeon).", "HSE06 single point (12 atoms, 64 k-points): 45 s on 16 vCPUs (Intel Xeon).", "HSE06+SOC single point with band energies (12 atoms, 15 k-points, bands at 3 k-points): 2.3 min on 16 vCPUs (AMD EPYC).", "Together these used 61 vCPU-minutes."]}}